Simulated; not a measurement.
{"formula": "HgZnI2", "space_group": "Cmme", "property": "spin–orbit splittings at the band edges", "method": {"name": "r²SCAN with spin–orbit coupling", "program": "dft", "known_error": "In our tests on 11 semiconductors with no atom heavier than tellurium, r²SCAN's split-off energies were typically 5% under the measured ones (in Carrier and Wei, arXiv:cond-mat/0403409), while its gaps are usually too narrow, and its spin splittings have had only one test against measurement (Sakano et al., arXiv:1205.3005)."}, "notes": ["The bands, and so the gap, were made self-consistent with spin–orbit coupling, with no atom moved.", "The crystal has an inversion, which with time reversal keeps every level twofold, so no band's spins are split.", "Coordinates of k are in the reciprocal axes of the conventional cell.", "The remaining notes are on the crystal's structure and ground state.", "The gap of a halide in r²SCAN+rVV10 is typically 25 to 35% too narrow, by our tests.", "With spin–orbit coupling a gap in r²SCAN+rVV10 is usually too narrow, so it needn't be nearer the real one than the gap without."], "structure": {"cell": {"a": 6.488, "b": 14.403, "c": 6.282}, "sites": [["Hg", "4g", 0, 0.25, 0.2758], ["Zn", "4a", 0.25, 0, 0], ["I", "8m", 0, 0.0993, 0.7637]], "relaxed_in": "r²SCAN+rVV10", "starting_structure": "a calculated one from the Alexandria database"}, "values": {"r²SCAN_gap_without_the_coupling_eV": 2.13, "r²SCAN_gap_with_the_coupling_eV": 2.01, "valence_top_at": "zone-boundary point k = (0, 1, 0)", "conduction_bottom_at": "zone-boundary point k = (0, 1, 0)", "valence_spin_splitting_meV": 0, "valence_spin_splitting_coefficient_α_eV_Å": 0, "conduction_spin_splitting_meV": 0, "conduction_spin_splitting_coefficient_α_eV_Å": 0}, "ground_state": {"method": "r²SCAN+rVV10", "program": "dft", "energy_above_hull_meV_per_atom": 101, "magnetic_order": "none"}, "notes_on_the_results": {"notes": ["Without the coupling, neither edge is a threefold level that lies clear of the other bands, so no split-off energy is given.", "The remaining notes are on the crystal's structure and ground state.", "The crystal's strongest bonds, judged by their lengths, formed chains before its relaxation, and now form a three-dimensional network."]}, "run_times": {"this_property": ["r²SCAN single point, 2 runs (8 atoms): 9 s (36 k-points) and 22 s (128 k-points) on 4 vCPUs (Intel Xeon).", "r²SCAN single point with band energies, 2 runs (8 atoms, 36 k-points): 15 s (bands at 14 k-points) and 32 s (bands at 63 k-points) on 4 vCPUs (Intel Xeon).", "r²SCAN+SOC single point with band energies (8 atoms, 36 k-points, with a search for the band edges over many further k-points): 11 s on 16 vCPUs (Intel Xeon).", "Together these used 8.1 vCPU-minutes."]}}